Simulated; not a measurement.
{"formula": "Rb2Mn3O4", "space_group": "C2/c", "property": "electric field gradients and quadrupole couplings", "method": {"name": "r²SCAN+U (U = 1.7 eV on Mn)", "program": "dft", "known_error": "In our tests on 74 crystals, none a known magnet or with a U, 83 quadrupole couplings lay typically 10% from the measured ones, but small ones can be far off, and in four salts with nearly degenerate d orbitals Fe's Mössbauer splittings were mostly 1.6 to 3 times too large."}, "notes": ["The gradients are for atoms at rest. Vzz is the tensor's principal value of largest size. A coupling is the size of eQVzz/h, for the isotope's tabulated quadrupole moment Q (Stone, IAEA, INDC(NDS)-0833, 2021). A site's number counts its element's sites in the structure's order.", "The gradients are those of the magnetic state, whose order, uneven filling of the orbitals or slight distortion can give a site a gradient or an asymmetry that the structure's symmetry forbids. Where it makes a site's atoms differ, the largest is given. An NQR line leaves out the hyperfine field of that order, which would split it.", "The remaining notes are on the crystal's structure and ground state.", "In our tests on oxides of divalent Mn or Ni, the gap in r²SCAN with a U was mostly too narrow, by up to 1.8 eV.", "r²SCAN+U can choose the wrong magnetic order, or give one to a crystal that really has none."], "caution": "The crystal's structure or ground state is in some doubt; see the notes after the results.", "values": {"sites": {"Rb": {"Vzz_1e21_V_per_m2": -6.09, "asymmetry": 0.6, "isotope": "87Rb", "quadrupole_coupling_size_MHz": 19.7, "highest_NQR_line_MHz": 10.4}, "Mn1": {"Vzz_1e21_V_per_m2": -6.51, "asymmetry": 0.77, "Vzz_axis": "at 35° to its shortest bond (to O)", "isotope": "55Mn", "quadrupole_coupling_size_MHz": 51.9, "highest_NQR_line_MHz": 14.3}, "Mn2": {"Vzz_1e21_V_per_m2": 4.06, "asymmetry": 0.14, "Vzz_axis": "at 87° to its shortest bond (to O)", "isotope": "55Mn", "quadrupole_coupling_size_MHz": 32.4, "highest_NQR_line_MHz": 9.68}, "O1": {"Vzz_1e21_V_per_m2": -1.1, "asymmetry": 0.53, "isotope": "17O", "quadrupole_coupling_size_MHz": 0.68, "highest_NQR_line_MHz": 0.194}, "O2": {"Vzz_1e21_V_per_m2": -4.04, "asymmetry": 0.75, "isotope": "17O", "quadrupole_coupling_size_MHz": 2.5, "highest_NQR_line_MHz": 0.69}}}, "structure": {"cell": {"a": 15.507, "b": 6.693, "c": 5.851, "beta": 101.83}, "sites": [["Rb", "8f", 0.1156, 0.1251, 0.4953], ["Mn", "4e", 0, 0.5195, 0.25], ["Mn", "8f", 0.1936, 0.3856, 0.0825], ["O", "8f", 0.0614, 0.3297, 0.0419], ["O", "8f", 0.2412, 0.3746, 0.7815]], "relaxed_in": "r²SCAN+U (U = 1.7 eV on Mn)", "starting_structure": "a calculated one from the Materials Project"}, "ground_state": {"method": "r²SCAN+U", "program": "dft", "energy_above_hull_meV_per_atom": 0, "magnetic_order": "antiferromagnetic"}, "notes_on_the_results": {"notes": ["By Löwdin's projections, Mn1's d orbitals hold 5.29 electrons, and dxy + dx²−y² − (dxz + dyz)/2 − dz² is −0.03, with z along the axis of Vzz; Mn2's d orbitals hold 5.30 electrons, and dxy + dx²−y² − (dxz + dyz)/2 − dz² is +0.03, with z along the axis of Vzz. These counts move charge from anions to cations, so they compare only between sites with like neighbours, and to about 0.03 electron. A positive imbalance makes Vzz more positive, but uneven p orbitals, which aren't counted, often outweigh it.", "The remaining notes are on the crystal's structure and ground state.", "A non-collinear magnetic order, of which none was calculated, is likely to be lower."]}, "run_times": {"this_property": ["r²SCAN+U single point with electric field gradients (18 atoms, 144 k-points, spin-polarised): 42 s on 16 vCPUs (AMD EPYC).", "r²SCAN+U single point (18 atoms, 144 k-points, spin-polarised): 58 s on 16 vCPUs (AMD EPYC).", "Together these used 27 vCPU-minutes."]}}